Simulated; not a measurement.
{"material": "amorphous Zr₆₇Cu₂₈Al₅", "nominal_atomic_percent": {"Al": 5.0, "Cu": 28.0, "Zr": 67.0}, "how_its_cells_were_made": "The learned potential PET-MAD-S 1.6 cooled 6 melts of about 100 atoms (starting temperature 2000 to 2400 K) at 23 to 27 K/ps, with its pressure corrected to DFT's, to 45% of their starting temperature, and then to 300 K in a few ps. VASP, in r²SCAN at one k-point, without spin, then relaxed each glass's atoms and volume at 0 K. So fast a quench leaves more disorder than a real glass has, and the composition may really crystallise or unmix.", "cell": "Number 3 of 6. One cell's values scatter about the glass's.", "atoms_in_the_cell": {"Al": 5, "Cu": 27, "Zr": 65}, "structure": {"method": "A learned potential's quench, relaxed in r²SCAN by VASP.", "cubic_cell_side_angstrom": 12.39, "positions_angstrom": {"Al": [[10.59, 5.5, 0.98], [5.19, 6.09, 0.97], [10.64, 12.05, 6.72], [6.12, 1.5, 5.97], [11.28, 7.06, 5.39]], "Cu": [[4.15, 11.04, 3.19], [1.4, 9.44, 0.09], [5.96, 0.08, 3.95], [11.92, 9.82, 1.85], [3.05, 5.85, 5.8], [2.69, 2.94, 2.62], [9.91, 8.22, 0.69], [5.0, 4.0, 2.28], [6.37, 0.23, 11.56], [10.16, 8.05, 10.56], [8.87, 4.05, 11.64], [7.96, 12.11, 9.55], [1.75, 5.51, 10.1], [3.08, 9.32, 10.5], [5.96, 0.81, 8.33], [3.66, 6.92, 9.53], [0.43, 5.35, 4.62], [12.02, 7.44, 12.17], [0.94, 11.77, 11.41], [7.44, 0.53, 1.88], [5.96, 3.34, 7.98], [1.45, 7.57, 4.92], [11.83, 9.02, 4.09], [0.26, 10.78, 9.09], [11.81, 1.97, 7.57], [0.85, 1.3, 3.56], [10.29, 3.05, 9.4]], "Zr": [[1.3, 2.66, 9.57], [0.04, 9.51, 6.73], [3.54, 4.06, 12.09], [9.57, 2.38, 2.1], [0.72, 8.27, 9.79], [8.25, 6.63, 11.64], [7.6, 2.35, 9.92], [10.92, 4.48, 7.0], [9.45, 7.59, 3.13], [9.82, 10.23, 8.71], [9.04, 0.38, 12.02], [8.69, 0.22, 4.49], [1.04, 6.33, 7.43], [12.38, 3.58, 2.53], [2.62, 11.9, 9.31], [6.04, 8.93, 6.8], [1.89, 1.63, 0.26], [11.17, 0.45, 9.72], [4.41, 1.85, 10.49], [3.31, 1.01, 4.43], [11.65, 11.65, 4.09], [8.46, 5.16, 8.79], [6.68, 9.91, 4.11], [1.47, 3.29, 5.81], [11.17, 2.81, 11.93], [11.2, 10.21, 11.68], [6.17, 6.22, 4.06], [0.92, 4.76, 0.22], [4.67, 1.16, 1.66], [3.69, 11.33, 12.08], [4.07, 8.17, 4.86], [5.5, 6.17, 7.21], [5.83, 5.04, 10.54], [6.99, 2.66, 3.44], [9.5, 9.66, 5.52], [11.46, 5.44, 10.2], [0.37, 7.2, 2.36], [7.62, 4.13, 5.96], [11.54, 0.39, 1.14], [3.73, 8.68, 1.89], [9.17, 10.64, 2.04], [3.47, 4.42, 8.35], [4.51, 3.81, 5.06], [10.66, 7.34, 8.13], [1.18, 0.07, 6.61], [6.97, 8.19, 1.73], [1.97, 10.19, 4.51], [10.87, 2.18, 5.02], [7.54, 8.13, 9.11], [6.58, 2.88, 0.27], [9.95, 4.87, 3.95], [2.58, 7.01, 12.21], [7.45, 11.38, 6.88], [3.08, 8.86, 7.75], [5.36, 8.24, 11.35], [2.84, 5.63, 2.86], [8.44, 6.91, 6.26], [1.72, 11.56, 1.92], [7.83, 5.12, 1.79], [8.06, 9.88, 11.4], [8.81, 1.7, 7.42], [6.08, 10.76, 1.11], [3.52, 1.71, 7.45], [5.53, 10.82, 9.46], [4.36, 11.29, 6.33]]}}, "density": {"method": "The volume that VASP's r²SCAN gave after the learned potential's quench.", "known_error": "Against 31 measured amorphous metals it was 3% high on average, and its root-mean-square error in a change was 9%.", "g_per_cm3": 6.79}, "resistivity": {"method": "Calculated by the Kubo–Greenwood formula, in r²SCAN without spin, by our plane-wave PAW DFT code, at 500 eV on a shifted 3×3×3 mesh. The formula's delta function is broadened to a half-width of 0.1 eV at 1/e of its height. The conductivity is averaged over the axes. The structure is VASP's relaxed one, with no thermal motion, so the temperature enters only by the Fermi function. Spin–orbit coupling, localisation beyond the cell, and a real sample's impurities, voids and surfaces are left out.", "known_error": "It narrowly missed our bar on 93 measured amorphous metals with under 40% of Mn, Fe and Co. It was about 10% low on average, and the root-mean-square error of the logarithm was 26% (32% among films), against 53% for one constant. By a split made afterwards, the 71 that are based on transition metals give 21% against 28%, with 83% of clearly different pairs in the right order, where our bar is 85%. All ten that measure over 300 µΩ cm came out at 0.4 to 0.7 of that. Only one of the 93 held nitrogen, and none was a boride or phosphide of an early transition metal.", "cautions": ["Some of these results are doubtful; see the notes after them."], "at_300_k_microohm_cm": 172.0, "at_other_broadenings_microohm_cm": {"0.05 eV": 176.0, "0.2 eV": 166.0, "0.4 eV": 156.0}, "notes_on_the_results": {"cautions": ["In this cell, the program found no broadening at which the conductivity is level at 300 K.", "Among the checked alloys that were calculated at 100 to 200 µΩ cm, one constant did as well as this method (22%), so a small difference from another such alloy may not be real."]}}, "density_of_states": {"method": "Our sums over the same levels, in r²SCAN without spin, by our plane-wave PAW DFT code, each broadened by exp(−x²/s²) with s = 0.15 eV, and counting both spins.", "known_error": "It wasn't checked against measurements. A measured Sommerfeld coefficient is larger than the bare one, by the electrons' coupling to vibrations and spins.", "at_the_fermi_level_per_ev_and_atom": 0.89}, "run_times": ["r²SCAN ground state and Kubo–Greenwood sums in our DFT code (97 atoms): 427 s on 16 vCPUs (AMD EPYC)."]}